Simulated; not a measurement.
{"formula": "PrNi4B", "space_group": "P6/mmm", "property": "vacancy", "of": {"defect": "Pr vacancy", "site": ["Pr", "1b", 0, 0, 0.5], "charge": 0}, "method": {"name": "r²SCAN supercell, relaxed in a fixed cell", "program": "our DFT code", "known_error": "In 25 pure metals the vacancy's energy was 0.3 eV from the measured one on average and up to 1.1 eV off; no alloy or metallic compound was checked, and of magnetic compounds only two oxides, whose O vacancies were 0.3 and 0.9 eV too high."}, "notes": ["It is in a supercell of 96 atoms that repeats every 10.1 Å.", "The 4f electrons of Pr are held in the core, so their moments are left out, and their number can't change beside a vacancy.", "In the compound the chemical potential of Pr is at most its element's, and wherever it is lower, the vacancy costs less by as much.", "An element's sites are numbered in the order in which the structure lists them.", "The remaining notes are on the crystal's structure and ground state.", "Pr is calculated as trivalent, with its 4f electrons held in the core, so their moment and levels are left out. Its PAW file is pslibrary's, regenerated with an added f projector that was set by agreement with VASP."], "structure": {"cell": {"a": 5.056, "c": 6.917}, "sites": [["Pr", "1a", 0, 0, 0], ["Pr", "1b", 0, 0, 0.5], ["Ni", "2c", "1/3", "2/3", 0], ["Ni", "6i", 0.5, 0, 0.2938], ["B", "2d", "1/3", "2/3", 0.5]], "relaxed_in": "r²SCAN", "starting_structure": "a calculated one from the Materials Project"}, "values": {"formation_energy_with_its_atom_put_in_its_element_eV": 2.66, "the_same_with_no_atom_moved_eV": 3.14, "element_as": "double hcp Pr (space group P6_3/mmc)", "change_of_net_moment_without_4f_moments_muB": 0.0}, "ground_state": {"method": "r²SCAN", "program": "our DFT code", "energy_above_hull_meV_per_atom": 0, "magnetic_order_without_4f_moments": "none"}, "notes_on_the_results": {"notes": ["Of the sites that DFT relaxed, the cheapest is Pr2. The energy with no atom moved is rough, since it adds the gain by relaxing as found on the relaxation's coarser k-points.", "Relaxing moves the nearest atoms: 12 Ni by 0.05 Å inwards; 6 B by 0.01 Å inwards; 2 Pr by 0.23 Å inwards.", "The final run's finer k-points lowered the vacancy's energy by 0.14 eV, which is included. A learned potential (PET-OMat) gave DFT its first guess, and found no other low minimum by pushing the atoms around this vacancy. A further site was relaxed only with that potential, which puts Pr1 higher, though it can misrank them."]}, "run_times": {"this_property": ["The learned potential PET-OMat, relaxations of a supercell with a vacancy (95 atoms, 2 defect positions): 42 s on 16 vCPUs (AMD EPYC).", "Our DFT code, r²SCAN relaxation in a fixed cell, 2 runs (18 k-points, 4 steps): 27 s (96 atoms) and 28 s (95 atoms) on 16 vCPUs (AMD EPYC).", "Our DFT code, r²SCAN single point, 5 runs: from 6 s (12 atoms, 1,440 k-points) to 84 s (95 atoms, 180 k-points) on 16 vCPUs (AMD EPYC), summing to 3.2 min.", "Our DFT code, r²SCAN single point (12 atoms, 144 k-points): 6 s on 4 vCPUs (AMD EPYC).", "Together these used 77 vCPU-minutes.", "Its runs, timed or not, include those on the perfect crystal, but not any shared ones behind its element's energy."]}}